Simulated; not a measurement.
{"formula": "RaBrCl", "space_group": "Pnma", "property": "band gap", "method": {"name": "HSE06, without phonons or spin–orbit coupling, but for the values that name the coupling", "program": "dft"}, "notes": ["The change that spin–orbit coupling makes to the gap is from HSE06 made self-consistent with it.", "The remaining notes are on the crystal's structure and ground state.", "Rough estimates, from structures that learned potentials relaxed, put some other structures of this formula higher, and DFT didn't calculate them.", "Nearly all the compounds of Ra from which the hull is built are copies of like elements' compounds, so a missing competing phase is likelier than usual."], "values": {"band_gap_eV": 5.79, "gap_type": "direct", "valence_top_at": "Γ", "conduction_bottom_at": "Γ", "least_direct_gap_eV": 5.79, "band_gap_with_spin_orbit_eV": 5.61, "least_direct_gap_with_spin_orbit_eV": 5.61}, "structure": {"cell": {"a": 8.302, "b": 4.933, "c": 9.706}, "sites": [["Ra", "4c", 0.2375, 0.25, 0.1211], ["Br", "4c", 0.4696, 0.25, 0.8259], ["Cl", "4c", 0.3563, 0.25, 0.4327]], "relaxed_in": "r²SCAN+rVV10", "starting_structure": "a guess, made by putting other elements into another crystal's structure, with its cell estimated from like compounds, by learned potentials and a fit to DFT's volumes"}, "ground_state": {"method": "r²SCAN+rVV10", "program": "dft", "energy_above_hull_meV_per_atom": 0, "band_gap_eV": 5.18, "band_gap_with_spin_orbit_eV": 5.03, "magnetic_order": "none"}, "notes_on_the_results": {"on_the_method": {"known_error": "In our tests on ten ionic halides to which it gave 4 to 6 eV, HSE06 was 1.1 to 2.6 eV narrower than the measured band gap."}}, "run_times": {"this_property": ["HSE06 single point with band energies (12 atoms, 16 k-points, bands at 4 k-points): 38 s on 16 vCPUs (Intel Xeon).", "HSE06 single point (12 atoms, 8 k-points): 18 s on 16 vCPUs (Intel Xeon).", "HSE06+SOC single point (12 atoms, 8 k-points): 4.4 min on 32 vCPUs (Intel Xeon).", "Together these used 2.6 vCPU-hours."]}}